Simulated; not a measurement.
{"formula": "Ac2ZnMnO6", "space_group": "C2/m", "property": "orbital make-up of the electronic states", "method": {"name": "r²SCAN+U (U = 1.7 eV on Mn), with Löwdin's projections of the states", "program": "our DFT code", "known_error": "In our tests on eleven compounds of Cr to Ni, VASP's U, which acts on other orbitals than our DFT code's, gave the d states 1 to 9 points more of the valence edge, in one made the lowest empty state another band's, and moved the d states' centre up by up to 0.4 eV and the anion's p down by up to 0.6 in the five where those were compared, while another choice of orbitals often changes a share by 10 to 60% of itself."}, "notes": ["Our DFT code projects the states on free atoms' orbitals, made orthogonal by Löwdin's method, and our own script averages over energy, so counts and shares are approximate.", "A shell's centre is the mean energy of the middle 80% of its filled states, over all its element's atoms, and its marks are the means around their 10% and 90% points. Its count includes its share of the bonds, so a formally empty shell has one too.", "What a shell has below the lowest energy that is counted, as in the 2s bands of N, O and F, is left out, so its count can be short.", "In our tests against measurement (in arXiv:1505.05245 and arXiv:2007.11150), r²SCAN put the d states of Zn and Cd 1.6 to 3.2 eV too high.", "Energies are from the valence-band top, and states are counted down to −12 eV, or −17 for Zn 3d. A shell may have gaps between its marks, so its centre is a mean and needn't be a level. Weight in a distant band can pull a mark far out, and the centre too.", "The U lowers the filled states of the shell that it acts on and raises the empty ones, so these figures depend on its size.", "The shares of the highest filled and the lowest empty state are means over any states that are degenerate with them. Those within 0.3 eV can differ, since a flatter band nearby can outweigh that state.", "The rest of the states lies in shells that aren't named, such as most elements' outer s, or in no orbital, as between the atoms. Most metals' empty p shells aren't projected on, so their neighbours' counts and shares take in part of that weight.", "The d shell of Ac is wide enough to take in part of the neighbours' states, so its weight in the filled states can be too high.", "The f shell of Ac is empty in the free atom, so its count is mixed in from other states, and its weight in the filled states depends much on the projection.", "The values leave out spin–orbit coupling.", "The remaining notes are on the crystal's structure and ground state.", "In our tests on oxides, the gap in r²SCAN with a U missed measured ones by 0.5 eV on average, and was about as often too wide as too narrow.", "r²SCAN+U can choose the wrong magnetic order, or give one to a crystal that really has none."], "structure": {"cell": {"a": 9.667, "b": 5.575, "c": 5.617, "beta": 125.43}, "sites": [["Zn", "2a", 0, 0, 0], ["Mn", "2d", 0, 0.5, 0.5], ["Ac", "4i", 0.2499, 0, 0.7489], ["O", "4i", 0.2597, 0, 0.2183], ["O", "8j", 0.0215, 0.2592, 0.2821]], "relaxed_in": "r²SCAN+U (U = 1.7 eV on Mn)", "starting_structure": "a calculated one from the Alexandria database"}, "values": {"filled_shells": {"Zn 3d": {"electrons_per_atom": 9.9, "centre_eV": -4.62, "lower_mark_eV": -5.5, "upper_mark_eV": -1.9}, "Mn 3d": {"electrons_per_atom": 4.8, "centre_eV": -3.61, "lower_mark_eV": -5.3, "upper_mark_eV": -0.9}, "Ac 6d": {"electrons_per_atom": 1.1, "centre_eV": -2.65, "lower_mark_eV": -5.0, "upper_mark_eV": -1.0}, "Ac 5f": {"electrons_per_atom": 0.4, "centre_eV": -2.35, "lower_mark_eV": -5.2, "upper_mark_eV": -0.7}, "O 2p": {"electrons_per_atom": 4.9, "centre_eV": -2.17, "lower_mark_eV": -5.0, "upper_mark_eV": -0.5}}, "shares_within_0.3_eV_of_the_valence_band_top_percent": {"O 2p": 85, "Zn 3d": 9, "Mn 3d": 1, "Ac 6d": 1, "the rest": 3}, "shares_within_0.3_eV_of_the_conduction_band_bottom_percent": {"Mn 3d": 53, "O 2p": 26, "Ac 5f": 2, "Zn 3d": 1, "Ac 6d": 1, "the rest": 17}, "shares_of_the_highest_filled_state_percent": {"O 2p": 87, "Zn 3d": 10, "the rest": 2}, "shares_of_the_lowest_empty_state_percent": {"Mn 3d": 55, "O 2p": 21, "Ac 5f": 2, "Zn 3d": 1, "Ac 6d": 1, "the rest": 20}}, "ground_state": {"method": "r²SCAN+U", "program": "our DFT code", "energy_above_hull_meV_per_atom": 0, "magnetic_order": "antiferromagnetic"}, "run_times": {"this_property": ["Our DFT code, r²SCAN+U single point with density of states (20 atoms, 100 k-points, 700-point k-mesh for the density of states, spin-polarised): 4.8 min on 16 vCPUs (AMD EPYC)."]}}